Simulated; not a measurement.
{"formula": "BiSiTe3", "space_group": "P-31m", "property": "point defect", "of": {"defect": "Te vacancy"}, "method": {"name": "DD-RSH-CAM supercell at one k-point, with the atoms held where r²SCAN+rVV10 left them after a search in PBEsol, and corrected for its size", "program": "VASP 6.6.1, with our DFT code for the band gap and the permittivities, and pydefect 0.10.1 for the correction", "known_error": "Seven anion vacancies' levels were 0.2 eV from measured ones on average."}, "notes": ["Charges from +2 to −4 were calculated, in a supercell of 50 atoms whose images lie 10.3 Å apart. There, at one mean-value k-point, away from Γ, VASP relaxed 14 defect structures with PBEsol, and then, with r²SCAN+rVV10, the best at each charge that the defect held. A relaxation stops, often at its first step in the second functional, once it is predicted to gain under 4 meV more in the first or 8 meV in the second, and that gain is counted. One that runs out of steps may have up to 50 meV left. The size correction (after Kumagai and Oba) uses a static permittivity of 10 to 34 by axis.", "Only the nearest neighbours are listed, so longer bonds may be left out.", "The remaining notes are on the crystal's structure and ground state.", "The ground state's two gaps alone don't show whether spin–orbit coupling has inverted the bands.", "Without spin–orbit coupling, the gap in r²SCAN+rVV10 of a compound of Pb, Bi or Po can be far wider than the real one, as it is in PbTe and Bi₂Te₃.", "With spin–orbit coupling a gap in r²SCAN+rVV10 is usually too narrow, unless the bands are inverted, so it needn't be nearer the real one than the gap without."], "caution": "Some of these results are doubtful; see the notes after them.", "values": {"host_band_gap_eV": 1.15, "stable_charges": null, "transition_levels": [{"charges": "+2/0", "above_valence_band_eV": null, "below_conduction_band_eV": null}, {"charges": "0/-2", "above_valence_band_eV": null, "below_conduction_band_eV": null}]}, "structure": {"cell": {"a": 7.294, "c": 7.306}, "sites": [["Bi", "2c", "1/3", "2/3", 0], ["Si", "2e", 0, 0, 0.1584], ["Te", "6k", 0.3265, 0, 0.2725]], "relaxed_in": "r²SCAN+rVV10", "starting_structure": "a calculated one, made by putting other elements into a structure from the Materials Project or the Crystallography Open Database and relaxing it with the learned potential PET-OMat"}, "ground_state": {"method": "r²SCAN+rVV10", "program": "our DFT code", "energy_above_hull_meV_per_atom": 0, "magnetic_order": "none"}, "notes_on_the_results": {"notes": ["VASP then ran DD-RSH-CAM on five of the defect's structures and on the perfect cell, with the atoms held. Those are the states that were stable in r²SCAN or might become so, and the hybrid hasn't tested any other charge. The valence-band top is the perfect cell's highest level, moved by r²SCAN's step from its k-point to the true top, and the gap of 1.1 eV is DD-RSH-CAM's by our DFT code. These values leave out spin–orbit coupling, which narrows the ground state's gap by 0.71 eV. DD-RSH-CAM's share of exact exchange falls from 100% at short range to 8% at long range, which is the inverse of the crystal's electronic permittivity, and is half way between at 0.4 Å.", "As the Fermi level rises through the gap, the defect's charge seems to go from +2 to 0, then −2. (+2/0) isn't settled, and came out 0.20 eV above the valence-band top and 0.95 eV below the conduction-band bottom. It takes more than one electron at once (negative U), and there the charge +1 lies 0.16 eV higher. (0/−2) isn't settled: at a charge of −1, its hole might trap itself in so polar a crystal, and no distortion that would trap it was calculated. Whatever that state's energy, the charges 0 and −2 cross 0.73 eV above the valence-band top and 0.41 eV below the conduction-band bottom. The charge of 0 may not be stable at all, since the state at a charge of −1 may lie lower.", "Counting from the valence-band top, the study from r²SCAN+rVV10's energies, in HSE06's gap of 1.2 eV, has (+2/0) at 0.09 eV; (0/−2) unsettled at 0.73 eV. That puts (+2/0) 1.09 eV below HSE06's conduction-band bottom.", "At a charge of 0, its nearest Si (at first 2.52 Å away) moves about 0.45 Å inwards. At a charge of −2, its nearest Si (at first 2.52 Å away) moves about 0.4 Å inwards, and two Bi have formed a bond of 3.24 Å. At a charge of +2, one Si atom nearby moves 1.0 Å away from the site, and then has 1 Si at 2.27 Å and 3 Te at 2.48 to 2.74 Å.", "That near the valence-band top, and at so high a charge, (+2/0) may not lie in the gap at all, given the error of the correction for the cell's size."]}, "run_times": {"this_property": ["Our DFT code, r²SCAN DFPT permittivity and Born charges with their ground state (10 atoms, 81 k-points, 375-point k-mesh for the density and further k-points of its own for the field's response): 6.7 min on 4 vCPUs (Intel Xeon 6975P-C).", "Our DFT code, RPA@r²SCAN dielectric matrix at one q-point with its ground state (10 atoms, 3 k-points, 1,404 empty bands, 150 eV screening cutoff): 19 s on 16 vCPUs (AMD EPYC).", "Our DFT code, DD-RSH-CAM single point (10 atoms, 4×4×4 k-mesh): 62 s on 16 vCPUs (Intel Xeon).", "Our DFT code, DD-RSH-CAM's screened stand-in single point with band energies (10 atoms, 4×4×4 k-mesh, bands at 2 k-points): 1.8 min on 16 vCPUs (Intel Xeon).", "Our DFT code, r²SCAN single point, 2 runs (10 atoms): 8 s (4×4×4 k-mesh) and 16 s (5×5×5 k-mesh) on 4 vCPUs (Intel Xeon).", "Our DFT code, r²SCAN single point with band energies, 3 runs (10 atoms, 4×4×4 k-mesh): from 8 s (bands at 10 k-points) to 12 s (bands at 34 k-points) on 4 vCPUs, summing to 29 s.", "Our DFT code, HSE06 single point with band energies (10 atoms, 4×4×4 k-mesh, bands at 2 k-points): 2.0 min on 16 vCPUs (Intel Xeon).", "Our DFT code, r²SCAN DFPT Γ-point phonons, permittivity and Born charges with their ground state (10 atoms, 81 k-points, 375-point k-mesh for the density and further k-points of its own for the field's response): 5.4 min on 4 vCPUs (AMD EPYC).", "pydefect, finite-size charge corrections, 22 runs: 3 s each on 4 vCPUs (AMD EPYC), summing to 66 s.", "Its runs, timed or not, include those on the perfect crystal, and the semilocal search for the defect's structures."]}}